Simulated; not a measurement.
{"formula": "Na2LiVCl6", "space_group": "R3", "property": "relaxed structure and formation energy", "method": {"name": "r²SCAN+U (U = 1 eV on V)", "program": "dft", "known_error": "On oxides and halides with a U in our tests, it missed measured formation enthalpies by 0.03 eV per atom and volumes by 1% on average. Its competing phases and elements may have used any of our builds. Put on one zero, their energies agreed within 0.13 meV per atom in nine of ten, but about one magnetic run in fifty ended in another state."}, "notes": ["A learned potential took the relaxation's first steps, and DFT finished it. No distortion of lower symmetry was looked for, except any that an order of spins or orbitals brings, so the crystal may be unstable against one.", "The hull is built from a list of measured and predicted phases of these elements, in the same method. Most of those were relaxed by a learned potential and then loosely by DFT, which in a few left the potential's cell as it was.", "The energies of the metals with a U, and of O₂, F₂ and Cl₂, each have a shift that is fitted to measured formation enthalpies.", "A label such as Na1 counts that element's sites, in the structure's order.", "The formation energy is relative to bcc Na, bcc Li, V's fitted energy and Cl₂'s fitted energy.", "Our list of phases has no other structure of this formula, so none was compared.", "In our tests on five chlorides and bromides, the gap in r²SCAN with a U was up to 1.5 eV too narrow.", "r²SCAN+U can choose the wrong magnetic order, or give one to a crystal that really has none."], "caution": "Some of these results are doubtful; see the notes after them.", "values": {"formation_energy_eV_per_atom": -1.824, "energy_above_hull_meV_per_atom": 21, "band_gap_eV": 1.51, "gap_is_direct": false, "least_direct_gap_eV": 1.66, "density_g_per_cm3": 2.38, "volume_Å3_per_atom": 22.05, "magnetic_order": "ferromagnetic", "kind_of_order_is_decided_in_this_method": false, "net_moment_μB_per_formula_unit": 2.0, "dimensions_of_bonding": 3, "is_polar": true, "nearest_neighbours_Å": {"V–Cl": 2.39, "Li–Cl": 2.49, "Na–Cl": 2.74}, "neighbours": {"Na1": "6 Cl (3 at 2.74 and 3 at 2.84 Å) [NaCl₆ octahedron, angles 75 to 110°]", "Na2": "6 Cl (3 at 2.74 and 3 at 2.89 Å) [NaCl₆ octahedron, angles 71 to 111°]", "Li": "6 Cl (3 at 2.49 and 3 at 2.76 Å) [LiCl₆ octahedron, uneven bonds, angles 83 to 99°]", "V": "6 Cl (3 at 2.39 and 3 at 2.43 Å) [VCl₆ octahedron]", "Cl1": "1 V at 2.39 Å, 2 Na at 2.74 and 2.84 Å and 1 Li at 2.76 Å", "Cl2": "1 V at 2.43 Å, 1 Li at 2.49 Å and 2 Na at 2.74 and 2.89 Å"}, "shortest_distances_of_other_pairs_Å": {"Na–V": 3.58, "Na–Li": 3.65}, "lowest_mixture_of_other_formulas": [{"formula": "Na3VCl6", "space_group": "P-31c", "share_of_atoms": 0.667, "formation_energy_eV_per_atom": -1.85, "structure_is_by_analogy": true}, {"formula": "Li5VCl8", "space_group": "Cmmm", "share_of_atoms": 0.28, "formation_energy_eV_per_atom": -1.901, "structure_is_by_analogy": true}, {"formula": "VCl3", "space_group": "P-1", "share_of_atoms": 0.053, "formation_energy_eV_per_atom": -1.493, "structure_is_from": "the Materials Project"}], "energy_above_that_mixture_meV_per_atom": 21}, "structure": {"cell": {"a": 6.664, "c": 17.198}, "sites": [["Na", "3a", 0, 0, 0], ["Na", "3a", 0, 0, 0.4911], ["Li", "3a", 0, 0, 0.2124], ["V", "3a", 0, 0, 0.6993], ["Cl", "9b", 0.0122, 0.398, 0.4428], ["Cl", "9b", 0.0657, 0.7103, 0.2817]], "relaxed_in": "r²SCAN+U (U = 1 eV on V)", "before_relaxation": {"source": "a calculated one from the Alexandria database", "space_group": "R3", "cell": {"a": 6.714, "c": 17.375}, "sites": [["Na", "3a", 0, 0, 0], ["Na", "3a", 0, 0, 0.4908], ["Li", "3a", 0, 0, 0.2139], ["V", "3a", 0, 0, 0.6993], ["Cl", "9b", 0.0153, 0.4032, 0.443], ["Cl", "9b", 0.0695, 0.7127, 0.2827]]}}, "notes_on_the_results": {"notes": ["The lowest orders that were compared lie within 1 meV per magnetic atom of each other, so in this method the crystal would order only below about 10 K, if at all, unless other pairs of spins couple more strongly.", "Through its 6 Cl, Na1 shares a face with 1 Li, edges with 3 V, and corners with 6 Na (Na–Cl–Na 115 to 121°) and 3 Li. Through its 6 Cl, Na2 shares a face with 1 V, edges with 3 Li, and corners with 6 Na (Na–Cl–Na 115 to 121°) and 3 V. Through its 6 Cl, Li shares a face with 1 Na, edges with 3 Na, and corners with 3 Na and 6 V. Through its 6 Cl, V shares a face with 1 Na, edges with 3 Na, and corners with 3 Na and 6 Li.", "The magnetic order is undecided, since the lowest states are too close to rank with confidence.", "The gap depends on the order: in r²SCAN+U and on the same k-points, another state, with opposed spins and no net moment, has a gap that is 0.11 eV wider.", "Occupations of the d shells' natural orbitals, out of 1 for each spin, with U = 1 eV on V: V, majority 0.99 × 2, 0.28 × 2, 0.13 and minority 0.23 × 2, 0.09, 0.06 × 2.", "The electrons with a U may settle in several states, and this is the lowest that a search found in this cell.", "The band gap is indirect, from the zone-boundary point k = (0, 0.5, 1) to Γ. Both edges of the gap belong to the majority spin. The least direct gap within one spin lies at the zone-boundary point k = (0.5, 0, 0.5). Here k is in the reciprocal axes of the conventional cell."]}, "run_times": {"relaxation_and_ground_state": ["The learned potential PET-OMat, first guess at the structure, which DFT may not use (10 atoms): 8 s on 4 vCPUs (Intel Xeon).", "r²SCAN+U single point, 8 runs: from 10 s (10 atoms, 50 k-points, light settings) to 20 s (20 atoms, 25 k-points, spin-polarised, light settings) on 4 vCPUs (Intel Xeon), summing to 1.8 min.", "r²SCAN+U single point, 4 runs (spin-polarised): from 12 s (20 atoms, 32 k-points, light settings) to 33 s (20 atoms, 108 k-points) on 16 vCPUs, summing to 73 s.", "r²SCAN+U search for the lowest filling of the orbitals, 2 runs (10 atoms, 16 k-points, spin-polarised, light settings): 10 to 33 s each on 4 vCPUs (Intel Xeon).", "r²SCAN+U relaxation (10 atoms, 50 k-points, spin-polarised, 5 steps): 9 s on 16 vCPUs (Intel Xeon).", "r²SCAN+U single point with band energies, 2 runs (10 atoms, 6×6×6 k-mesh, spin-polarised): 17 s (bands at 34 k-points) and 23 s (bands at 68 k-points) on 16 vCPUs (Intel Xeon).", "Together these used 43 vCPU-minutes."]}}